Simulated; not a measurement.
{"formula": "Ce3PdS6", "space_group": "Cmc2_1", "property": "Bader charges", "method": {"name": "r²SCAN, with Bader's analysis of the density", "program": "our DFT code", "known_error": "In our tests on over 100 crystals, our DFT code's and VASP's mean charges of an element differed by 0.01 e in the median, and by about 0.3 e at most, in perchlorates, where our DFT code's match a calculation with all the electrons."}, "notes": ["Sites are numbered by element in the order of the structure's list, and are given only where an element's atoms differ by 0.05 e or more.", "A Bader charge is not an oxidation state: in a salt it's usually smaller, and in an alloy it also counts how the atoms share the space.", "Our own script averages the atoms' charges, and gives any maximum of the density on a bond between two like atoms of a non-metal or metalloid to those atoms.", "The remaining notes are on the crystal's structure and ground state.", "r²SCAN leaves the 4f electron of trivalent Ce at the Fermi level, which can make an insulator a metal. A partly filled 4f shell has several states in r²SCAN, and a calculation can end in one that is up to 0.1 eV per atom above the lowest."], "caution": "The crystal's structure or ground state is in some doubt; see the notes after the results.", "values": {"mean_charges_e": {"Ce": 1.94, "Pd": 0.21, "S": -1.01}, "charges_of_unlike_sites_e": {"S1": -0.97, "S2": -1.01, "S3": -1.08, "S4": -0.94}, "mean_basin_volumes_Å3": {"Ce": 18.7, "Pd": 21.0, "S": 25.8}}, "structure": {"cell": {"a": 10.826, "b": 13.305, "c": 6.431}, "sites": [["Ce", "4a", 0, 0.1113, 0], ["Ce", "8b", 0.1773, 0.3947, 0.0875], ["Pd", "4a", 0, 0.3064, 0.6579], ["S", "4a", 0, 0.2766, 0.2766], ["S", "4a", 0, 0.4719, 0.7982], ["S", "8b", 0.1615, 0.027, 0.2929], ["S", "8b", 0.176, 0.2303, 0.8226]], "relaxed_in": "r²SCAN", "starting_structure": "a calculated one from the Alexandria database"}, "ground_state": {"method": "r²SCAN", "program": "our DFT code", "energy_above_hull_meV_per_atom": 120, "magnetic_order": "none"}, "notes_on_the_results": {"notes": ["The remaining notes are on the crystal's structure and ground state.", "In r²SCAN, a gap as narrow as this crystal's is often half the real one, or less.", "Its Ce comes out tetravalent, with no moment, which is doubtful in a compound without N, O, F or Cl: in our tests Ce was trivalent in all 30 such compounds that had a gap and a measured structure, though most of their formulas ask for that. So the real crystal, if it exists, may have moments on Ce, and then a narrower gap or none, whatever the method's usual error."]}, "run_times": {"this_property": ["Our DFT code, r²SCAN single point with Bader charges (20 atoms, 90 k-points): 5.8 min on 4 vCPUs (Intel Xeon)."]}}